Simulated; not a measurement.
{"material": "NbIr on ZnO(0001)", "family": "contacts to zinc oxide and gallium oxide", "design": {"semiconductor": "ZnO", "face": "(0001)", "contact": "NbIr"}, "name": "NbIr on ZnO(0001)", "semiconductor": "ZnO", "semiconductor_face": "(0001)", "contact": "NbIr", "contact_structure": "relaxed from COD 2310164", "contact_space_group": "P4/mmm", "spin": "none, so any magnetic order is left out", "terminating_element": null, "segregated_element": null, "method": "Periodic cells of alternating semiconductor and contact, each with two interfaces and its own orientation of the contact, which takes the strain. The learned potential PET-MAD chose each cell's endings and arrangement. Our DFT code then relaxed all but the semiconductor's middle in r²SCAN (PAW, 480 eV). A barrier joins r²SCAN's Fermi level to the bulk's HSE06 band edges through the electrostatic potential in that middle, with spin–orbit coupling in the valence edge. It is the named face's, and the interface energy is the mean of that face's and the opposite one's. The interface energy is against the bulk semiconductor and the strained contact, whose strain energy is the learned potential's, at the chemical potentials given, which are in the middle of any range that is left free, and against the pure element for any added atoms. That with no reservoir has each cell at the potentials that favour it least, of those that the two crystals allow. A relaxation has settled once its forces are under 0.12 eV/Å and the next step promises under 0.03 eV, or once they are under 0.35 eV/Å and two steps have gained under 0.03 eV.", "check_against_measurements": {"summary": "This method failed its comparison with measurements on such contacts. Against published electron barriers of 28 contacts on ZnO and β-Ga₂O₃, it was 0.57 eV off (root mean square), and 0.28 eV too low on average. The difference between two contacts was 0.75 eV off, which is worse than the 0.25 eV of predicting none, as it makes barriers vary with the metal far more than measured ones do. Compounds and interface energies are unchecked. That comparison came before the search was made to favour stoichiometric faces, and a rerun of most of its cases was still worse than predicting none. The calculated gaps of ZnO and β-Ga₂O₃ are only 2.50 and 4.19 eV, against a measured 3.35 (as quoted in Allen's thesis, University of Canterbury, 2008) and 4.88 (as quoted by Mock et al., Physical Review B 96, 245205, 2017), so hole barriers are probably too low. So these values are this method's, and aren't known to be a real contact's.", "properties": {}}, "notes": ["on this polar face the barrier is rough, as the potential's slope in the semiconductor's middle is followed in a straight line to the face", "every interface is clean and at 0 K; the search lets the outer 3 to 4 Å of each crystal mix, which for a reactive metal can take up most or all of the contact, as that may be only 11 Å thick", "the search is short and can miss the lowest arrangement, and the barriers have no image lowering or band bending", "the k-mesh is shifted to leave out the zone's centre, so states at a band's very edge aren't sampled; a negative barrier means that the Fermi level lies in the band, and its size is rough", "VASP supplied the band edges' small steps from the k-mesh to the true extrema, and the spin–orbit shift", "in choosing the cells, any more or less O than a stoichiometric face has was priced at whichever end of the semiconductor's range of chemical potentials favours it least", "the search could add or remove outer atoms, so the element that meets the contact needn't be the one that usually ends this face"], "caution": "Some of these results are doubtful; see the notes after them.", "electron_barrier_eV": -0.73, "hole_barrier_eV": 3.23, "hse06_band_gap_eV": 2.5, "interface_energy_J_per_m2": -1.34, "interface_energy_with_no_reservoir_J_per_m2": 1.14, "values_are": "means over the cells", "cells_without_a_result": 0, "barrier_standard_error_eV": 0.24, "barrier_standard_error_is": "from these cells' scatter", "chemical_potentials_against_the_elements_eV": {"Zn": -1.64, "O": -1.64, "Nb": -0.59, "Ir": -0.59}, "cells": [{"contact_face": "(100)", "contact_strains_percent": [-1.9, -2.4], "area_angstrom2": 63.6, "formula": "Ir25Nb31O64Zn56", "electron_barrier_eV": -0.65, "hole_barrier_eV": 3.15, "interface_energy_J_per_m2": -1.0, "rough_electron_barrier_at_the_opposite_face_eV": -0.28, "k_mesh": [6, 2, 1], "largest_force_eV_per_angstrom": 0.106, "relaxation_settled": true, "thickest_mixed_layer_angstrom": 0.0, "contact_atoms": 56, "contact_atoms_over_3.6_angstrom_from_the_semiconductors": 33, "structure_from_the_learned_potential": {"lattice_angstrom": [[0.0, 5.61, 0.0], [-11.336, -2.805, 0.0], [-4.661, -1.202, 36.148]], "species": ["Nb", "Nb", "Nb", "Nb", "Nb", "Nb", "Ir", "Ir", "Ir", "Ir", "Ir", "Ir", "Nb", "Nb", "Nb", "Nb", "Nb", "Nb", "Ir", "O", "O", "O", "O", "O", "O", "O", "Zn", "Zn", "Zn", "Zn", "Zn", "Zn", "Zn", "O", "O", "O", "O", "O", "O", "O", "Zn", "Zn", "Zn", "Zn", "Zn", "Zn", "Zn", "O", "O", "O", "O", "O", "O", "O", "Zn", "Zn", "Zn", "Zn", "Zn", "Zn", "Zn", "O", "O", "O", "O", "O", "O", "O", "Zn", "Zn", "Zn", "Zn", "Zn", "Zn", "Zn", "O", "O", "O", "O", "O", "O", "O", "Zn", "Zn", "Zn", "Zn", "Zn", "Zn", "Zn", "O", "O", "O", "O", "O", "O", "O", "Zn", "Zn", "Zn", "Zn", "Zn", "Zn", "Zn", "O", "O", "O", "O", "O", "O", "O", "Zn", "Zn", "Zn", "Zn", "Zn", "Zn", "Zn", "O", "O", "O", "O", "Zn", "Zn", "Zn", "Zn", "Zn", "Zn", "Zn", "O", "O", "O", "O", "O", "O", "O", "O", "O", "O", "O", "Nb", "Nb", "Nb", "Nb", "Nb", "Nb", "Nb", "Ir", "Ir", "Ir", "Ir", "Ir", "Ir", "Nb", "Nb", "Nb", "Nb", "Nb", "Nb", "Ir", "Ir", "Ir", "Ir", "Ir", "Ir", "Nb", "Nb", "Nb", "Nb", "Nb", "Nb", "Ir", "Ir", "Ir", "Ir", "Ir", "Ir"], "cartesian_positions_angstrom": [[-0.791, 0.146, -15.795], [-4.547, 2.915, -15.76], [-8.289, 2.933, -15.826], [-0.758, 2.968, -15.71], [-4.53, 0.143, -15.703], [-8.311, 0.131, -15.759], [-6.43, -1.35, -14.465], [-10.165, 1.632, -14.288], [-10.212, -1.211, -14.292], [-2.625, 1.577, -14.235], [-6.412, 1.406, -14.209], [-2.689, 4.339, -14.213], [-0.647, 0.259, -12.864], [-4.766, 2.922, -12.735], [-8.305, 3.217, -12.743], [-0.842, 3.093, -12.687], [-4.035, 0.179, -12.515], [-9.013, 0.287, -12.348], [-6.429, -0.445, -12.067], [-10.672, 0.664, -11.205], [-8.291, 1.894, -11.157], [-9.229, -1.393, -11.087], [-0.385, 0.291, -10.858], [-1.762, 2.896, -10.83], [-4.807, 2.647, -10.734], [-3.299, 0.02, -10.691], [-6.446, 1.434, -10.303], [-9.957, 2.309, -10.189], [-11.306, -0.76, -10.064], [-1.706, 4.675, -10.061], [-5.068, -1.013, -10.043], [-3.172, 1.87, -10.015], [-7.647, -0.978, -9.973], [-6.499, 1.835, -8.32], [-9.756, 1.937, -8.28], [-11.318, -0.89, -8.156], [-1.608, 4.681, -8.132], [-4.842, -0.978, -8.129], [-8.091, -0.943, -8.131], [-3.22, 1.854, -8.092], [-8.091, 2.76, -7.554], [-9.691, 0.073, -7.545], [-4.909, 2.743, -7.527], [-6.453, 0.019, -7.485], [-3.245, -0.027, -7.465], [-0.002, 0.039, -7.483], [-1.616, 2.818, -7.451], [-9.706, 0.021, -5.586], [-6.478, 0.002, -5.547], [-8.095, 2.799, -5.594], [-3.243, -0.006, -5.52], [-4.875, 2.791, -5.568], [0.009, 0.015, -5.541], [-1.615, 2.81, -5.513], [0.021, 1.888, -4.888], [-8.104, -0.944, -4.905], [-9.707, 1.876, -4.889], [-4.864, -0.955, -4.89], [-6.489, 1.87, -4.884], [-1.612, 4.687, -4.88], [-3.251, 1.872, -4.889], [0.0, 1.87, -2.929], [-8.097, -0.935, -2.929], [-9.716, 1.87, -2.929], [-4.858, -0.935, -2.929], [-6.478, 1.87, -2.929], [-1.619, 4.675, -2.929], [-3.239, 1.87, -2.929], [-9.716, 0.0, -2.296], [-6.478, 0.0, -2.296], [-8.097, 2.805, -2.296], [-3.239, 0.0, -2.296], [-4.858, 2.805, -2.296], [0.0, 0.0, -2.296], [-1.619, 2.805, -2.296], [-9.716, 0.0, -0.316], [-6.478, 0.0, -0.316], [-8.097, 2.805, -0.316], [-3.239, 0.0, -0.316], [-4.858, 2.805, -0.316], [0.0, 0.0, -0.316], [-1.619, 2.805, -0.316], [0.0, 1.87, 0.316], [-8.097, -0.935, 0.316], [-9.716, 1.87, 0.316], [-4.858, -0.935, 0.316], [-6.478, 1.87, 0.316], [-1.619, 4.675, 0.316], [-3.239, 1.87, 0.316], [0.0, 1.87, 2.296], [-8.097, -0.935, 2.296], [-9.716, 1.87, 2.296], [-4.858, -0.935, 2.296], [-6.478, 1.87, 2.296], [-1.619, 4.675, 2.296], [-3.239, 1.87, 2.296], [-9.716, 0.0, 2.929], [-6.478, 0.0, 2.929], [-8.097, 2.805, 2.929], [-3.239, 0.0, 2.929], [-4.858, 2.805, 2.929], [0.0, 0.0, 2.929], [-1.619, 2.805, 2.929], [-9.734, -0.013, 4.922], [-6.482, -0.028, 4.926], [-8.095, 2.777, 4.925], [-3.229, 0.022, 4.93], [-4.846, 2.791, 4.923], [-0.015, 0.021, 4.928], [-1.621, 2.834, 4.956], [-0.014, 1.876, 5.542], [-8.117, -0.956, 5.481], [-9.742, 1.862, 5.471], [-4.838, -0.943, 5.474], [-6.463, 1.848, 5.481], [-1.622, 4.705, 5.551], [-3.231, 1.876, 5.54], [-4.817, -0.957, 7.469], [-9.763, 1.847, 7.466], [-1.62, 4.772, 7.58], [-8.146, -0.999, 7.493], [-3.288, 0.038, 8.177], [-11.289, -2.768, 8.177], [-4.884, 2.822, 8.098], [-6.472, -0.092, 8.002], [-8.112, 2.713, 7.999], [-1.628, 2.892, 8.049], [-9.705, 0.018, 8.099], [-6.439, 1.804, 7.492], [-3.234, 1.902, 7.575], [-0.019, 1.902, 7.578], [-6.751, -0.457, 9.953], [-7.855, 2.349, 9.952], [-4.488, 0.466, 10.063], [-9.768, 0.155, 10.16], [-4.842, 2.962, 10.16], [-1.64, 3.092, 10.118], [-10.122, -2.342, 10.062], [-1.646, 0.542, 10.146], [-6.24, 1.485, 10.791], [-8.369, -1.319, 10.79], [-0.093, 1.808, 10.87], [-3.185, 1.811, 10.873], [-5.156, -1.02, 11.481], [-9.448, 1.782, 11.48], [-1.644, 4.627, 11.5], [-7.319, 0.293, 12.93], [-7.288, 3.099, 12.928], [-11.352, 0.355, 13.092], [-11.319, -2.449, 13.071], [-3.311, 0.36, 13.08], [-3.272, 3.162, 13.096], [-9.255, -1.073, 14.166], [-5.363, 1.73, 14.192], [-9.262, 1.73, 14.345], [-5.352, -1.076, 14.36], [-1.645, 1.758, 14.725], [-1.651, 4.567, 14.739], [-3.614, 0.349, 16.012], [-7.301, 0.321, 15.817], [-11.02, 0.32, 16.007], [-3.609, 3.127, 16.016], [-7.297, 3.123, 15.818], [-11.013, -2.457, 15.985], [-5.495, 1.737, 17.393], [-9.135, 1.728, 17.365], [-1.639, 4.539, 17.516], [-5.484, -1.07, 17.407], [-9.115, -1.074, 17.341], [-1.642, 1.731, 17.521], [-3.59, 0.349, 18.92], [-7.331, 0.333, 18.918], [-11.009, 0.302, 18.904], [-3.592, 3.133, 18.917], [-7.338, 3.132, 18.924], [-10.994, -2.471, 18.859]]}, "structure_relaxed_in_r2scan": {"lattice_angstrom": [[0.0, 5.61, 0.0], [-11.336, -2.805, 0.0], [-4.669, -1.213, 36.105]], "species": ["Nb", "Nb", "Nb", "Nb", "Nb", "Nb", "Ir", "Ir", "Ir", "Ir", "Ir", "Ir", "Nb", "Nb", "Nb", "Nb", "Nb", "Nb", "Ir", "O", "O", "O", "O", "O", "O", "O", "Zn", "Zn", "Zn", "Zn", "Zn", "Zn", "Zn", "O", "O", "O", "O", "O", "O", "O", "Zn", "Zn", "Zn", "Zn", "Zn", "Zn", "Zn", "O", "O", "O", "O", "O", "O", "O", "Zn", "Zn", "Zn", "Zn", "Zn", "Zn", "Zn", "O", "O", "O", "O", "O", "O", "O", "Zn", "Zn", "Zn", "Zn", "Zn", "Zn", "Zn", "O", "O", "O", "O", "O", "O", "O", "Zn", "Zn", "Zn", "Zn", "Zn", "Zn", "Zn", "O", "O", "O", "O", "O", "O", "O", "Zn", "Zn", "Zn", "Zn", "Zn", "Zn", "Zn", "O", "O", "O", "O", "O", "O", "O", "Zn", "Zn", "Zn", "Zn", "Zn", "Zn", "Zn", "O", "O", "O", "O", "Zn", "Zn", "Zn", "Zn", "Zn", "Zn", "Zn", "O", "O", "O", "O", "O", "O", "O", "O", "O", "O", "O", "Nb", "Nb", "Nb", "Nb", "Nb", "Nb", "Nb", "Ir", "Ir", "Ir", "Ir", "Ir", "Ir", "Nb", "Nb", "Nb", "Nb", "Nb", "Nb", "Ir", "Ir", "Ir", "Ir", "Ir", "Ir", "Nb", "Nb", "Nb", "Nb", "Nb", "Nb", "Ir", "Ir", "Ir", "Ir", "Ir", "Ir"], "cartesian_positions_angstrom": [[-0.8, 0.16, -15.812], [-4.528, 2.98, -15.732], [-8.294, 2.981, -15.888], [-0.738, 2.972, -15.689], [-4.527, 0.204, -15.651], [-8.295, 0.167, -15.894], [-6.437, -1.284, -14.509], [-10.122, 1.642, -14.332], [-10.177, -1.202, -14.327], [-2.659, 1.624, -14.213], [-6.481, 1.484, -14.144], [-2.678, 4.382, -14.191], [-0.598, 0.29, -12.882], [-4.816, 2.893, -12.726], [-8.252, 3.19, -12.704], [-0.863, 3.122, -12.667], [-4.029, 0.155, -12.498], [-9.084, 0.254, -12.393], [-6.455, -0.475, -12.086], [-10.666, 0.655, -11.209], [-8.282, 1.838, -11.159], [-9.272, -1.453, -11.029], [-0.417, 0.259, -10.872], [-1.72, 2.87, -10.793], [-4.769, 2.673, -10.735], [-3.308, -0.011, -10.668], [-6.426, 1.424, -10.348], [-9.947, 2.294, -10.187], [-11.263, -0.806, -10.072], [-1.714, 4.657, -10.039], [-5.102, -1.0, -10.05], [-3.157, 1.85, -10.025], [-7.658, -0.991, -10.003], [-6.494, 1.823, -8.329], [-9.761, 1.917, -8.271], [-11.321, -0.909, -8.157], [-1.617, 4.673, -8.113], [-4.855, -0.98, -8.126], [-8.089, -0.951, -8.134], [-3.219, 1.847, -8.096], [-8.085, 2.751, -7.573], [-9.692, 0.053, -7.552], [-4.912, 2.74, -7.542], [-6.463, 0.016, -7.486], [-3.257, -0.03, -7.469], [0.0, 0.024, -7.48], [-1.612, 2.804, -7.457], [-9.707, 0.013, -5.581], [-6.478, -0.003, -5.538], [-8.095, 2.792, -5.598], [-3.245, -0.01, -5.516], [-4.874, 2.786, -5.571], [0.008, 0.008, -5.533], [-1.616, 2.803, -5.511], [0.021, 1.883, -4.894], [-8.104, -0.951, -4.914], [-9.704, 1.871, -4.898], [-4.866, -0.96, -4.898], [-6.488, 1.868, -4.892], [-1.614, 4.681, -4.888], [-3.252, 1.868, -4.897], [0.0, 1.87, -2.929], [-8.097, -0.935, -2.929], [-9.716, 1.87, -2.929], [-4.858, -0.935, -2.929], [-6.478, 1.87, -2.929], [-1.619, 4.675, -2.929], [-3.239, 1.87, -2.929], [-9.716, 0.0, -2.296], [-6.478, 0.0, -2.296], [-8.097, 2.805, -2.296], [-3.239, 0.0, -2.296], [-4.858, 2.805, -2.296], [0.0, 0.0, -2.296], [-1.619, 2.805, -2.296], [-9.716, 0.0, -0.316], [-6.478, 0.0, -0.316], [-8.097, 2.805, -0.316], [-3.239, 0.0, -0.316], [-4.858, 2.805, -0.316], [0.0, 0.0, -0.316], [-1.619, 2.805, -0.316], [0.0, 1.87, 0.316], [-8.097, -0.935, 0.316], [-9.716, 1.87, 0.316], [-4.858, -0.935, 0.316], [-6.478, 1.87, 0.316], [-1.619, 4.675, 0.316], [-3.239, 1.87, 0.316], [0.0, 1.87, 2.296], [-8.097, -0.935, 2.296], [-9.716, 1.87, 2.296], [-4.858, -0.935, 2.296], [-6.478, 1.87, 2.296], [-1.619, 4.675, 2.296], [-3.239, 1.87, 2.296], [-9.716, 0.0, 2.929], [-6.478, 0.0, 2.929], [-8.097, 2.805, 2.929], [-3.239, 0.0, 2.929], [-4.858, 2.805, 2.929], [0.0, 0.0, 2.929], [-1.619, 2.805, 2.929], [-9.731, -0.02, 4.92], [-6.487, -0.035, 4.92], [-8.091, 2.77, 4.92], [-3.232, 0.02, 4.93], [-4.849, 2.786, 4.921], [-0.011, 0.021, 4.928], [-1.622, 2.832, 4.957], [-0.012, 1.878, 5.556], [-8.117, -0.966, 5.496], [-9.736, 1.858, 5.478], [-4.844, -0.947, 5.48], [-6.463, 1.838, 5.497], [-1.62, 4.707, 5.556], [-3.232, 1.879, 5.554], [-4.823, -0.966, 7.478], [-9.759, 1.838, 7.473], [-1.619, 4.782, 7.592], [-8.147, -1.028, 7.504], [-3.3, 0.035, 8.148], [-11.275, -2.77, 8.16], [-4.899, 2.815, 8.118], [-6.484, -0.119, 8.04], [-8.101, 2.687, 8.035], [-1.625, 2.902, 8.068], [-9.688, 0.011, 8.117], [-6.438, 1.776, 7.505], [-3.233, 1.905, 7.6], [-0.018, 1.904, 7.6], [-6.756, -0.519, 9.99], [-7.852, 2.284, 9.987], [-4.482, 0.442, 10.101], [-9.741, 0.124, 10.154], [-4.862, 2.929, 10.158], [-1.638, 3.113, 10.127], [-10.134, -2.367, 10.094], [-1.638, 0.605, 10.204], [-6.25, 1.429, 10.836], [-8.363, -1.38, 10.833], [-0.058, 1.827, 10.887], [-3.212, 1.822, 10.883], [-5.18, -1.071, 11.502], [-9.434, 1.734, 11.502], [-1.644, 4.64, 11.503], [-7.304, 0.303, 12.964], [-7.284, 3.104, 12.955], [-11.4, 0.407, 13.068], [-11.326, -2.417, 13.047], [-3.313, 0.394, 13.046], [-3.238, 3.212, 13.069], [-9.266, -1.05, 14.119], [-5.348, 1.758, 14.182], [-9.269, 1.74, 14.279], [-5.341, -1.063, 14.321], [-1.652, 1.774, 14.739], [-1.655, 4.596, 14.77], [-3.629, 0.377, 15.971], [-7.302, 0.332, 15.8], [-11.008, 0.357, 15.95], [-3.622, 3.162, 15.976], [-7.319, 3.135, 15.793], [-10.994, -2.431, 15.93], [-5.504, 1.761, 17.381], [-9.136, 1.756, 17.268], [-1.629, 4.564, 17.48], [-5.496, -1.047, 17.337], [-9.124, -1.043, 17.296], [-1.631, 1.755, 17.45], [-3.606, 0.369, 18.852], [-7.364, 0.359, 18.857], [-10.966, 0.348, 18.86], [-3.613, 3.161, 18.837], [-7.379, 3.162, 18.859], [-10.945, -2.442, 18.798]]}}, {"contact_face": "(101)", "contact_strains_percent": [0.9, -1.9], "area_angstrom2": 27.3, "formula": "Ir9Nb13O31Zn26", "electron_barrier_eV": -0.79, "hole_barrier_eV": 3.29, "interface_energy_J_per_m2": -1.72, "rough_electron_barrier_at_the_opposite_face_eV": 1.22, "k_mesh": [6, 6, 1], "largest_force_eV_per_angstrom": 0.056, "relaxation_settled": true, "thickest_mixed_layer_angstrom": 0.5, "contact_atoms": 22, "contact_atoms_over_3.6_angstrom_from_the_semiconductors": 8, "structure_from_the_learned_potential": {"lattice_angstrom": [[0.0, 5.61, 0.0], [-4.858, -2.805, 0.0], [1.537, 1.721, 37.568]], "species": ["Ir", "Ir", "Nb", "Nb", "O", "Ir", "Nb", "Nb", "O", "O", "Zn", "Zn", "O", "O", "O", "Zn", "Zn", "Zn", "O", "O", "O", "Zn", "Zn", "Zn", "O", "O", "O", "Zn", "Zn", "Zn", "O", "O", "O", "Zn", "Zn", "Zn", "O", "O", "O", "Zn", "Zn", "Zn", "O", "O", "O", "Zn", "Zn", "Zn", "O", "O", "O", "Zn", "Zn", "Zn", "O", "O", "O", "Zn", "Zn", "Zn", "O", "O", "O", "Nb", "Nb", "Nb", "O", "Ir", "Nb", "Nb", "Ir", "Nb", "Nb", "Ir", "Ir", "Nb", "Nb", "Ir", "Ir"], "cartesian_positions_angstrom": [[-2.125, 1.513, -14.58], [-4.642, 0.056, -14.457], [-2.125, 4.396, -14.495], [-4.44, 2.843, -14.293], [-4.07, 2.408, -12.254], [-1.144, 0.646, -12.214], [-3.702, 0.386, -12.135], [-2.153, 3.097, -12.085], [-0.533, 3.411, -10.9], [-3.232, -1.17, -10.9], [-0.237, 1.563, -9.964], [-1.451, -0.551, -9.954], [-0.005, 1.856, -8.116], [-1.607, 4.688, -8.114], [-3.233, 1.866, -8.165], [-3.253, 0.057, -7.532], [-1.676, 2.786, -7.533], [-4.774, 2.76, -7.466], [-3.242, -0.004, -5.543], [-0.001, 0.002, -5.505], [-1.618, 2.811, -5.543], [-0.004, 1.878, -4.911], [-1.628, 4.673, -4.911], [-3.228, 1.864, -4.908], [0.0, 1.87, -2.929], [-1.619, 4.675, -2.929], [-3.239, 1.87, -2.929], [-3.239, 0.0, -2.296], [0.0, 0.0, -2.296], [-1.619, 2.805, -2.296], [-3.239, 0.0, -0.316], [0.0, 0.0, -0.316], [-1.619, 2.805, -0.316], [0.0, 1.87, 0.316], [-1.619, 4.675, 0.316], [-3.239, 1.87, 0.316], [0.0, 1.87, 2.296], [-1.619, 4.675, 2.296], [-3.239, 1.87, 2.296], [-3.239, 0.0, 2.929], [0.0, 0.0, 2.929], [-1.619, 2.805, 2.929], [-3.243, 0.003, 4.934], [0.004, 0.003, 4.925], [-1.62, 2.799, 4.928], [-0.003, 1.866, 5.526], [-1.616, 4.672, 5.495], [-3.242, 1.874, 5.521], [-1.606, -0.94, 7.498], [-0.006, 1.86, 7.544], [-3.248, 1.884, 7.536], [-3.221, -0.006, 8.046], [-1.623, 2.818, 8.097], [-0.019, -0.01, 8.127], [-3.196, -0.002, 10.043], [-1.637, 2.818, 10.124], [-0.031, -0.026, 10.178], [-3.244, 1.84, 10.61], [-4.846, -0.917, 10.585], [-1.652, 4.66, 10.812], [-4.498, -0.594, 12.504], [-2.254, 4.289, 12.806], [-4.624, 1.662, 13.039], [-3.004, 0.537, 13.557], [-3.925, -2.245, 13.616], [-1.06, 3.019, 13.831], [-1.082, 0.951, 13.996], [-3.319, 2.339, 16.026], [-0.994, 0.833, 16.071], [-3.449, -0.459, 16.1], [-0.928, 3.746, 16.253], [-2.438, 3.523, 18.458], [0.029, 4.939, 18.474], [-2.43, 0.706, 18.418], [-0.007, 2.097, 18.438], [-1.581, 1.98, 20.775], [-3.969, 0.518, 20.753], [-1.547, 4.801, 20.793], [-3.964, 3.377, 20.804]]}, "structure_relaxed_in_r2scan": {"lattice_angstrom": [[0.0, 5.61, 0.0], [-4.858, -2.805, 0.0], [1.383, 1.89, 37.535]], "species": ["Ir", "Ir", "Nb", "Nb", "O", "Ir", "Nb", "Nb", "O", "O", "Zn", "Zn", "O", "O", "O", "Zn", "Zn", "Zn", "O", "O", "O", "Zn", "Zn", "Zn", "O", "O", "O", "Zn", "Zn", "Zn", "O", "O", "O", "Zn", "Zn", "Zn", "O", "O", "O", "Zn", "Zn", "Zn", "O", "O", "O", "Zn", "Zn", "Zn", "O", "O", "O", "Zn", "Zn", "Zn", "O", "O", "O", "Zn", "Zn", "Zn", "O", "O", "O", "Nb", "Nb", "Nb", "O", "Ir", "Nb", "Nb", "Ir", "Nb", "Nb", "Ir", "Ir", "Nb", "Nb", "Ir", "Ir"], "cartesian_positions_angstrom": [[-2.118, 1.485, -14.6], [-4.666, 0.053, -14.403], [-2.141, 4.393, -14.555], [-4.45, 2.812, -14.283], [-4.043, 2.41, -12.264], [-1.186, 0.675, -12.202], [-3.685, 0.398, -12.124], [-2.131, 3.11, -12.104], [-0.497, 3.437, -10.909], [-3.23, -1.214, -10.905], [-0.245, 1.572, -9.978], [-1.476, -0.536, -9.96], [-0.01, 1.865, -8.115], [-1.616, 4.693, -8.111], [-3.241, 1.874, -8.136], [-3.259, 0.061, -7.527], [-1.677, 2.794, -7.532], [-4.792, 2.773, -7.468], [-3.244, -0.002, -5.534], [-0.004, 0.004, -5.499], [-1.619, 2.813, -5.536], [-0.006, 1.881, -4.914], [-1.63, 4.676, -4.915], [-3.232, 1.868, -4.916], [0.0, 1.87, -2.929], [-1.619, 4.675, -2.929], [-3.239, 1.87, -2.929], [-3.239, 0.0, -2.296], [0.0, 0.0, -2.296], [-1.619, 2.805, -2.296], [-3.239, 0.0, -0.316], [0.0, 0.0, -0.316], [-1.619, 2.805, -0.316], [0.0, 1.87, 0.316], [-1.619, 4.675, 0.316], [-3.239, 1.87, 0.316], [0.0, 1.87, 2.296], [-1.619, 4.675, 2.296], [-3.239, 1.87, 2.296], [-3.239, 0.0, 2.929], [0.0, 0.0, 2.929], [-1.619, 2.805, 2.929], [-3.229, -0.009, 4.927], [0.016, -0.002, 4.913], [-1.6, 2.792, 4.921], [0.013, 1.856, 5.542], [-1.598, 4.667, 5.506], [-3.227, 1.867, 5.515], [-1.568, -0.951, 7.499], [0.027, 1.836, 7.551], [-3.216, 1.868, 7.511], [-3.188, -0.01, 8.063], [-1.6, 2.8, 8.106], [0.028, -0.037, 8.165], [-3.145, -0.014, 10.047], [-1.59, 2.805, 10.113], [0.053, -0.067, 10.205], [-3.147, 1.806, 10.761], [-4.798, -0.938, 10.562], [-1.599, 4.642, 10.8], [-4.532, -0.636, 12.489], [-2.249, 4.274, 12.794], [-4.65, 1.629, 13.091], [-2.983, 0.522, 13.532], [-3.923, -2.261, 13.608], [-1.075, 2.977, 13.861], [-1.075, 0.91, 14.019], [-3.33, 2.338, 16.004], [-1.0, 0.819, 16.116], [-3.461, -0.482, 16.107], [-0.939, 3.727, 16.252], [-2.474, 3.565, 18.444], [-0.002, 4.966, 18.477], [-2.493, 0.742, 18.407], [-0.055, 2.11, 18.438], [-1.686, 2.083, 20.74], [-4.059, 0.599, 20.75], [-1.64, 4.898, 20.756], [-4.051, 3.456, 20.777]]}}, {"contact_face": "(001)", "contact_strains_percent": [-0.9, -1.9], "area_angstrom2": 63.6, "formula": "Ir24Nb31O66Zn56", "electron_barrier_eV": -0.16, "hole_barrier_eV": 2.66, "interface_energy_J_per_m2": -1.48, "rough_electron_barrier_at_the_opposite_face_eV": -0.41, "k_mesh": [6, 2, 1], "largest_force_eV_per_angstrom": 0.112, "relaxation_settled": true, "thickest_mixed_layer_angstrom": 0.0, "contact_atoms": 55, "contact_atoms_over_3.6_angstrom_from_the_semiconductors": 27, "structure_from_the_learned_potential": {"lattice_angstrom": [[0.0, 5.61, 0.0], [-11.336, -2.805, 0.0], [-3.556, 1.562, 35.795]], "species": ["Ir", "Ir", "Ir", "Ir", "Ir", "Ir", "Ir", "Ir", "Nb", "Nb", "Nb", "Nb", "Nb", "Nb", "Nb", "O", "O", "O", "O", "O", "O", "O", "O", "O", "Zn", "Zn", "Zn", "Zn", "Zn", "Zn", "Zn", "O", "O", "O", "O", "O", "O", "O", "Zn", "Zn", "Zn", "Zn", "Zn", "Zn", "Zn", "O", "O", "O", "O", "O", "O", "O", "Zn", "Zn", "Zn", "Zn", "Zn", "Zn", "Zn", "O", "O", "O", "O", "O", "O", "O", "Zn", "Zn", "Zn", "Zn", "Zn", "Zn", "Zn", "O", "O", "O", "O", "O", "O", "O", "Zn", "Zn", "Zn", "Zn", "Zn", "Zn", "Zn", "O", "O", "O", "O", "O", "O", "O", "Zn", "Zn", "Zn", "Zn", "Zn", "Zn", "Zn", "O", "O", "O", "O", "O", "O", "O", "Zn", "Zn", "Zn", "Zn", "Zn", "Zn", "Zn", "O", "O", "O", "O", "O", "O", "O", "Zn", "Zn", "Zn", "Zn", "Zn", "Zn", "Zn", "O", "O", "O", "O", "O", "O", "O", "O", "Nb", "Nb", "Nb", "Nb", "Nb", "Nb", "Nb", "Nb", "Ir", "Ir", "Ir", "Ir", "Ir", "Ir", "Ir", "Ir", "Nb", "Nb", "Nb", "Nb", "Nb", "Nb", "Nb", "Nb", "Ir", "Ir", "Ir", "Ir", "Ir", "Ir", "Ir", "Ir", "Nb", "Nb", "Nb", "Nb", "Nb", "Nb", "Nb", "Nb"], "cartesian_positions_angstrom": [[-1.42, 4.248, -15.045], [-9.93, 1.49, -15.016], [-9.961, -1.389, -14.901], [-1.406, 1.37, -14.842], [-7.118, 1.439, -14.679], [-4.222, 4.222, -14.669], [-4.226, 1.424, -14.661], [-7.11, -1.351, -14.658], [-2.932, -0.026, -12.872], [-0.062, 5.325, -12.935], [-9.304, 0.237, -12.912], [-5.338, 2.825, -12.813], [-5.958, 0.051, -12.826], [-8.3, 2.84, -12.812], [-1.934, 2.896, -12.877], [-9.997, -1.669, -12.662], [-0.005, 3.387, -12.464], [-3.228, -0.024, -10.826], [-4.903, 2.779, -10.798], [-6.376, -0.013, -10.79], [-8.107, 2.87, -10.741], [-0.05, 0.003, -10.782], [-1.743, 2.738, -10.753], [-9.554, 0.079, -10.72], [-11.278, -0.87, -10.266], [-6.54, 1.844, -10.123], [-1.602, 4.621, -10.126], [-4.798, -0.988, -10.092], [-3.304, 1.81, -10.09], [-9.759, 1.917, -10.091], [-8.024, -0.891, -10.059], [-11.326, -0.915, -8.259], [-6.484, 1.864, -8.186], [-4.844, -0.949, -8.166], [-1.622, 4.669, -8.183], [-3.259, 1.85, -8.159], [-9.72, 1.893, -8.149], [-8.069, -0.927, -8.128], [-1.604, 2.786, -7.535], [-9.73, 0.004, -7.523], [-0.013, 0.041, -7.529], [-8.099, 2.806, -7.485], [-4.869, 2.79, -7.485], [-6.454, 0.005, -7.478], [-3.224, -0.017, -7.48], [-9.722, 0.004, -5.563], [-6.471, 0.004, -5.536], [-8.098, 2.808, -5.537], [-3.234, -0.002, -5.538], [-4.858, 2.804, -5.543], [-0.006, 0.01, -5.57], [-1.617, 2.803, -5.576], [-0.002, 1.872, -4.893], [-8.105, -0.928, -4.892], [-9.727, 1.872, -4.897], [-4.855, -0.937, -4.883], [-6.481, 1.873, -4.882], [-1.61, 4.667, -4.894], [-3.23, 1.872, -4.891], [0.0, 1.87, -2.929], [-8.097, -0.935, -2.929], [-9.716, 1.87, -2.929], [-4.858, -0.935, -2.929], [-6.478, 1.87, -2.929], [-1.619, 4.675, -2.929], [-3.239, 1.87, -2.929], [-9.716, 0.0, -2.296], [-6.478, 0.0, -2.296], [-8.097, 2.805, -2.296], [-3.239, 0.0, -2.296], [-4.858, 2.805, -2.296], [0.0, 0.0, -2.296], [-1.619, 2.805, -2.296], [-9.716, 0.0, -0.316], [-6.478, 0.0, -0.316], [-8.097, 2.805, -0.316], [-3.239, 0.0, -0.316], [-4.858, 2.805, -0.316], [0.0, 0.0, -0.316], [-1.619, 2.805, -0.316], [0.0, 1.87, 0.316], [-8.097, -0.935, 0.316], [-9.716, 1.87, 0.316], [-4.858, -0.935, 0.316], [-6.478, 1.87, 0.316], [-1.619, 4.675, 0.316], [-3.239, 1.87, 0.316], [0.0, 1.87, 2.296], [-8.097, -0.935, 2.296], [-9.716, 1.87, 2.296], [-4.858, -0.935, 2.296], [-6.478, 1.87, 2.296], [-1.619, 4.675, 2.296], [-3.239, 1.87, 2.296], [-9.716, 0.0, 2.929], [-6.478, 0.0, 2.929], [-8.097, 2.805, 2.929], [-3.239, 0.0, 2.929], [-4.858, 2.805, 2.929], [0.0, 0.0, 2.929], [-1.619, 2.805, 2.929], [-9.73, -0.004, 4.92], [-6.482, -0.002, 4.925], [-8.091, 2.807, 4.922], [-3.236, -0.003, 4.923], [-4.865, 2.81, 4.924], [0.008, -0.004, 4.919], [-1.636, 2.803, 4.92], [-0.018, 1.866, 5.502], [-8.106, -0.933, 5.512], [-9.706, 1.865, 5.506], [-4.859, -0.93, 5.524], [-6.477, 1.864, 5.519], [-1.613, 4.673, 5.506], [-3.254, 1.864, 5.514], [-4.845, -0.907, 7.527], [-8.14, -0.916, 7.513], [-1.568, 4.676, 7.505], [-0.065, 1.866, 7.502], [-9.674, 1.864, 7.508], [-3.28, 1.865, 7.519], [-6.474, 1.869, 7.529], [-6.5, 0.01, 8.14], [-3.194, 0.005, 8.128], [-9.78, 0.002, 8.101], [-11.29, 2.81, 8.093], [-1.671, 2.814, 8.094], [-4.875, 2.83, 8.102], [-8.081, 2.826, 8.096], [-2.115, 2.982, 10.105], [-10.722, -2.628, 10.084], [-10.565, 0.183, 10.066], [-7.837, 2.984, 10.125], [-4.983, 2.985, 10.138], [-2.258, 0.187, 10.074], [-5.025, 0.208, 10.12], [-7.749, 0.203, 10.092], [-6.406, 1.581, 11.145], [-3.571, 1.58, 11.146], [-9.245, 1.58, 11.126], [-0.729, 1.586, 11.137], [-0.751, 4.393, 11.138], [-9.228, -1.207, 11.145], [-3.583, 4.405, 11.168], [-6.403, -1.199, 11.171], [-10.664, 0.188, 13.1], [-10.642, -2.619, 13.113], [-4.992, 2.987, 13.168], [-2.161, 2.989, 13.138], [-7.82, 2.988, 13.15], [-2.142, 0.19, 13.112], [-4.986, 0.192, 13.135], [-7.831, 0.192, 13.116], [-6.419, -1.215, 15.109], [-9.236, -1.214, 15.103], [-0.71, 1.59, 15.102], [-3.566, 1.584, 15.12], [-6.423, 1.586, 15.127], [-9.244, 1.589, 15.109], [-0.719, 4.399, 15.093], [-3.568, 4.396, 15.111], [-5.009, 2.988, 17.052], [-7.846, 2.991, 17.067], [-10.633, -2.617, 17.063], [-2.125, 0.184, 17.05], [-5.01, 0.173, 17.06], [-7.843, 0.181, 17.073], [-10.631, 0.192, 17.062], [-2.124, 2.995, 17.023], [-6.481, -1.244, 19.035], [-9.246, -1.217, 19.108], [-0.651, 1.616, 19.007], [-3.56, 1.604, 18.889], [-6.489, 1.587, 19.009], [-9.233, 1.586, 19.111], [-0.659, 4.39, 19.028], [-3.547, 4.371, 18.964]]}, "structure_relaxed_in_r2scan": {"lattice_angstrom": [[0.0, 5.61, 0.0], [-11.336, -2.805, 0.0], [-3.576, 1.538, 35.836]], "species": ["Ir", "Ir", "Ir", "Ir", "Ir", "Ir", "Ir", "Ir", "Nb", "Nb", "Nb", "Nb", "Nb", "Nb", "Nb", "O", "O", "O", "O", "O", "O", "O", "O", "O", "Zn", "Zn", "Zn", "Zn", "Zn", "Zn", "Zn", "O", "O", "O", "O", "O", "O", "O", "Zn", "Zn", "Zn", "Zn", "Zn", "Zn", "Zn", "O", "O", "O", "O", "O", "O", "O", "Zn", "Zn", "Zn", "Zn", "Zn", "Zn", "Zn", "O", "O", "O", "O", "O", "O", "O", "Zn", "Zn", "Zn", "Zn", "Zn", "Zn", "Zn", "O", "O", "O", "O", "O", "O", "O", "Zn", "Zn", "Zn", "Zn", "Zn", "Zn", "Zn", "O", "O", "O", "O", "O", "O", "O", "Zn", "Zn", "Zn", "Zn", "Zn", "Zn", "Zn", "O", "O", "O", "O", "O", "O", "O", "Zn", "Zn", "Zn", "Zn", "Zn", "Zn", "Zn", "O", "O", "O", "O", "O", "O", "O", "Zn", "Zn", "Zn", "Zn", "Zn", "Zn", "Zn", "O", "O", "O", "O", "O", "O", "O", "O", "Nb", "Nb", "Nb", "Nb", "Nb", "Nb", "Nb", "Nb", "Ir", "Ir", "Ir", "Ir", "Ir", "Ir", "Ir", "Ir", "Nb", "Nb", "Nb", "Nb", "Nb", "Nb", "Nb", "Nb", "Ir", "Ir", "Ir", "Ir", "Ir", "Ir", "Ir", "Ir", "Nb", "Nb", "Nb", "Nb", "Nb", "Nb", "Nb", "Nb"], "cartesian_positions_angstrom": [[-1.382, 4.244, -15.049], [-9.934, 1.462, -15.043], [-9.942, -1.399, -14.948], [-1.367, 1.4, -14.844], [-7.088, 1.449, -14.643], [-4.182, 4.242, -14.648], [-4.196, 1.462, -14.671], [-7.088, -1.334, -14.657], [-2.889, 0.037, -12.826], [-0.042, 5.296, -12.965], [-9.323, 0.239, -12.951], [-5.358, 2.833, -12.785], [-5.88, 0.029, -12.851], [-8.303, 2.843, -12.766], [-2.058, 2.941, -12.94], [-10.001, -1.674, -12.668], [-0.042, 3.387, -12.474], [-3.232, -0.022, -10.82], [-4.941, 2.778, -10.795], [-6.343, -0.02, -10.834], [-8.094, 2.84, -10.741], [-0.069, 0.022, -10.799], [-1.802, 2.739, -10.816], [-9.548, 0.068, -10.738], [-11.303, -0.845, -10.322], [-6.546, 1.813, -10.081], [-1.585, 4.599, -10.144], [-4.791, -0.99, -10.061], [-3.314, 1.818, -10.071], [-9.792, 1.907, -10.129], [-8.019, -0.891, -10.086], [-11.337, -0.911, -8.3], [-6.49, 1.85, -8.16], [-4.847, -0.958, -8.147], [-1.628, 4.661, -8.196], [-3.267, 1.843, -8.147], [-9.728, 1.891, -8.175], [-8.068, -0.936, -8.151], [-1.6, 2.784, -7.541], [-9.738, 0.002, -7.555], [-0.016, 0.046, -7.557], [-8.118, 2.802, -7.493], [-4.873, 2.78, -7.468], [-6.466, -0.013, -7.464], [-3.217, -0.025, -7.476], [-9.724, -0.0, -5.581], [-6.477, -0.004, -5.521], [-8.104, 2.804, -5.538], [-3.234, -0.007, -5.529], [-4.861, 2.798, -5.525], [-0.006, 0.009, -5.584], [-1.616, 2.8, -5.575], [0.001, 1.868, -4.903], [-8.115, -0.932, -4.899], [-9.734, 1.866, -4.909], [-4.854, -0.938, -4.886], [-6.489, 1.871, -4.887], [-1.604, 4.666, -4.902], [-3.227, 1.87, -4.896], [0.0, 1.87, -2.929], [-8.097, -0.935, -2.929], [-9.716, 1.87, -2.929], [-4.858, -0.935, -2.929], [-6.478, 1.87, -2.929], [-1.619, 4.675, -2.929], [-3.239, 1.87, -2.929], [-9.716, 0.0, -2.296], [-6.478, 0.0, -2.296], [-8.097, 2.805, -2.296], [-3.239, 0.0, -2.296], [-4.858, 2.805, -2.296], [0.0, 0.0, -2.296], [-1.619, 2.805, -2.296], [-9.716, 0.0, -0.316], [-6.478, 0.0, -0.316], [-8.097, 2.805, -0.316], [-3.239, 0.0, -0.316], [-4.858, 2.805, -0.316], [0.0, 0.0, -0.316], [-1.619, 2.805, -0.316], [0.0, 1.87, 0.316], [-8.097, -0.935, 0.316], [-9.716, 1.87, 0.316], [-4.858, -0.935, 0.316], [-6.478, 1.87, 0.316], [-1.619, 4.675, 0.316], [-3.239, 1.87, 0.316], [0.0, 1.87, 2.296], [-8.097, -0.935, 2.296], [-9.716, 1.87, 2.296], [-4.858, -0.935, 2.296], [-6.478, 1.87, 2.296], [-1.619, 4.675, 2.296], [-3.239, 1.87, 2.296], [-9.716, 0.0, 2.929], [-6.478, 0.0, 2.929], [-8.097, 2.805, 2.929], [-3.239, 0.0, 2.929], [-4.858, 2.805, 2.929], [0.0, 0.0, 2.929], [-1.619, 2.805, 2.929], [-9.728, -0.004, 4.908], [-6.481, 0.001, 4.912], [-8.088, 2.807, 4.912], [-3.244, -0.0, 4.912], [-4.868, 2.815, 4.918], [0.004, -0.004, 4.907], [-1.641, 2.804, 4.908], [-0.019, 1.87, 5.508], [-8.103, -0.929, 5.525], [-9.707, 1.868, 5.512], [-4.864, -0.925, 5.549], [-6.476, 1.864, 5.539], [-1.62, 4.676, 5.517], [-3.256, 1.866, 5.53], [-4.861, -0.899, 7.537], [-8.138, -0.916, 7.505], [-1.587, 4.679, 7.497], [-0.064, 1.87, 7.488], [-9.68, 1.866, 7.497], [-3.281, 1.865, 7.522], [-6.472, 1.863, 7.534], [-6.512, 0.015, 8.215], [-3.208, 0.009, 8.175], [-9.776, 0.004, 8.116], [-11.302, 2.811, 8.097], [-1.667, 2.817, 8.111], [-4.874, 2.834, 8.121], [-8.082, 2.827, 8.102], [-2.074, 2.97, 10.093], [-10.76, -2.641, 10.045], [-10.505, 0.172, 10.029], [-7.845, 2.977, 10.106], [-4.96, 2.985, 10.135], [-2.293, 0.174, 10.052], [-5.013, 0.21, 10.13], [-7.688, 0.197, 10.06], [-6.392, 1.573, 11.177], [-3.554, 1.573, 11.182], [-9.236, 1.57, 11.136], [-0.71, 1.574, 11.164], [-0.739, 4.388, 11.158], [-9.218, -1.216, 11.159], [-3.57, 4.404, 11.201], [-6.389, -1.199, 11.191], [-10.648, 0.182, 13.11], [-10.624, -2.625, 13.116], [-4.983, 2.983, 13.208], [-2.142, 2.985, 13.168], [-7.81, 2.984, 13.164], [-2.124, 0.184, 13.14], [-4.978, 0.184, 13.177], [-7.825, 0.186, 13.127], [-6.451, -1.212, 15.105], [-9.248, -1.219, 15.105], [-0.661, 1.582, 15.102], [-3.536, 1.577, 15.117], [-6.452, 1.58, 15.128], [-9.255, 1.581, 15.11], [-0.67, 4.397, 15.094], [-3.538, 4.398, 15.094], [-4.992, 2.992, 17.026], [-7.834, 2.99, 17.086], [-10.63, -2.626, 17.101], [-2.122, 0.176, 17.053], [-5.006, 0.166, 17.042], [-7.831, 0.178, 17.099], [-10.624, 0.184, 17.104], [-2.114, 2.992, 17.023], [-6.508, -1.236, 19.034], [-9.283, -1.221, 19.138], [-0.681, 1.603, 19.042], [-3.57, 1.61, 18.883], [-6.438, 1.595, 19.042], [-9.169, 1.584, 19.139], [-0.614, 4.375, 19.066], [-3.534, 4.362, 18.955]]}}, {"contact_face": "(100)", "contact_strains_percent": [4.6, -1.9], "area_angstrom2": 45.4, "formula": "Ir16Nb20O46Zn40", "electron_barrier_eV": -1.3, "hole_barrier_eV": 3.8, "interface_energy_J_per_m2": -1.16, "rough_electron_barrier_at_the_opposite_face_eV": 0.83, "k_mesh": [6, 4, 1], "largest_force_eV_per_angstrom": 0.064, "relaxation_settled": true, "thickest_mixed_layer_angstrom": 1.6, "contact_atoms": 36, "contact_atoms_over_3.6_angstrom_from_the_semiconductors": 18, "structure_from_the_learned_potential": {"lattice_angstrom": [[0.0, 5.61, 0.0], [-8.097, -2.805, 0.0], [-1.009, 0.866, 35.667]], "species": ["Nb", "Nb", "Nb", "Nb", "Ir", "Ir", "Ir", "Ir", "Zn", "Zn", "Nb", "Nb", "Nb", "O", "O", "O", "O", "O", "Zn", "Zn", "Zn", "O", "O", "O", "O", "O", "Zn", "Zn", "Zn", "Zn", "Zn", "O", "O", "O", "O", "O", "Zn", "Zn", "Zn", "Zn", "Zn", "O", "O", "O", "O", "O", "Zn", "Zn", "Zn", "Zn", "Zn", "O", "O", "O", "O", "O", "Zn", "Zn", "Zn", "Zn", "Zn", "O", "O", "O", "O", "O", "Zn", "Zn", "Zn", "Zn", "Zn", "O", "O", "O", "O", "O", "Zn", "Zn", "Zn", "Zn", "Zn", "Zn", "O", "O", "Zn", "O", "Zn", "Zn", "O", "Zn", "O", "O", "O", "O", "O", "O", "O", "Nb", "Nb", "Nb", "Nb", "Nb", "Ir", "Ir", "Ir", "Ir", "Nb", "Nb", "Nb", "Nb", "Ir", "Ir", "Ir", "Ir", "Nb", "Nb", "Nb", "Nb", "Ir", "Ir", "Ir", "Ir"], "cartesian_positions_angstrom": [[-6.583, -2.054, -15.514], [-2.699, 0.738, -15.512], [-6.525, 0.752, -15.321], [-2.722, 3.549, -15.418], [-0.658, 2.066, -14.172], [-0.677, 4.98, -14.142], [-4.48, 2.155, -13.977], [-4.648, -0.71, -13.779], [-6.835, -2.158, -12.874], [-7.147, 0.734, -12.684], [-2.593, 0.72, -12.582], [-2.037, 3.483, -12.506], [-4.744, -1.084, -11.159], [-4.244, 0.689, -10.977], [-0.454, 3.484, -11.105], [-6.529, -1.692, -10.945], [-1.62, 0.829, -10.737], [-3.166, 3.529, -10.672], [-0.006, 1.848, -10.088], [-1.295, 4.7, -9.886], [-3.169, 1.751, -9.782], [-0.011, 1.877, -8.18], [-4.838, -0.947, -8.391], [-1.606, 4.677, -8.046], [-6.502, 1.877, -8.139], [-3.228, 1.858, -7.94], [-6.39, 0.034, -7.642], [-4.959, 2.866, -7.58], [-8.004, 2.814, -7.448], [-3.341, -0.099, -7.48], [-1.568, 2.794, -7.393], [-6.466, -0.008, -5.614], [-3.256, -0.012, -5.528], [-4.866, 2.819, -5.57], [-0.001, 0.014, -5.497], [-1.608, 2.81, -5.464], [0.041, 1.886, -4.895], [-4.884, -0.946, -4.9], [-6.463, 1.848, -4.928], [-1.624, 4.698, -4.891], [-3.266, 1.872, -4.918], [0.0, 1.87, -2.929], [-4.858, -0.935, -2.929], [-6.478, 1.87, -2.929], [-1.619, 4.675, -2.929], [-3.239, 1.87, -2.929], [-6.478, 0.0, -2.296], [-3.239, 0.0, -2.296], [-4.858, 2.805, -2.296], [0.0, 0.0, -2.296], [-1.619, 2.805, -2.296], [-6.478, 0.0, -0.316], [-3.239, 0.0, -0.316], [-4.858, 2.805, -0.316], [0.0, 0.0, -0.316], [-1.619, 2.805, -0.316], [0.0, 1.87, 0.316], [-4.858, -0.935, 0.316], [-6.478, 1.87, 0.316], [-1.619, 4.675, 0.316], [-3.239, 1.87, 0.316], [0.0, 1.87, 2.296], [-4.858, -0.935, 2.296], [-6.478, 1.87, 2.296], [-1.619, 4.675, 2.296], [-3.239, 1.87, 2.296], [-6.478, 0.0, 2.929], [-3.239, 0.0, 2.929], [-4.858, 2.805, 2.929], [0.0, 0.0, 2.929], [-1.619, 2.805, 2.929], [-6.482, -0.022, 4.927], [-3.2, 0.008, 4.925], [-4.854, 2.781, 4.927], [-0.037, 0.008, 4.926], [-1.619, 2.83, 4.971], [-0.008, 1.861, 5.521], [-4.826, -0.936, 5.443], [-6.513, 1.868, 5.446], [-1.619, 4.687, 5.6], [-3.23, 1.861, 5.516], [-1.623, 2.811, 8.06], [-0.007, 1.864, 7.571], [-3.232, 1.863, 7.562], [-4.903, 2.777, 7.939], [-4.77, -0.946, 7.418], [-6.433, -0.03, 7.949], [0.035, 0.027, 8.23], [-6.566, 1.858, 7.423], [-3.276, 0.027, 8.226], [-1.619, 4.701, 7.671], [-5.721, -2.467, 9.713], [-5.593, 0.336, 9.712], [-0.124, 0.098, 10.358], [-3.092, 0.097, 10.354], [-3.121, 3.173, 10.429], [-8.189, 0.37, 10.44], [-6.569, 1.652, 10.82], [-4.738, -1.155, 10.817], [-1.606, 4.418, 11.125], [-7.934, -1.168, 11.801], [-3.373, 1.641, 11.8], [-5.649, 3.03, 12.928], [-5.659, 0.224, 12.928], [-1.62, 2.997, 13.285], [-1.618, 0.228, 13.264], [-7.575, 1.623, 14.28], [-3.747, -1.184, 14.319], [-7.618, -1.184, 14.566], [-3.71, 1.619, 14.596], [-5.663, 0.221, 15.925], [-1.628, 3.06, 15.968], [-5.659, 3.02, 15.923], [-1.618, 0.179, 15.958], [-7.709, 1.619, 17.318], [-3.625, -1.183, 17.334], [-7.749, -1.188, 17.303], [-3.561, 1.622, 17.363], [-5.708, 0.211, 18.769], [-1.558, 3.048, 18.806], [-5.73, 3.012, 18.744], [-1.548, 0.195, 18.807]]}, "structure_relaxed_in_r2scan": {"lattice_angstrom": [[0.0, 5.61, 0.0], [-8.097, -2.805, 0.0], [-1.051, 0.919, 35.638]], "species": ["Nb", "Nb", "Nb", "Nb", "Ir", "Ir", "Ir", "Ir", "Zn", "Zn", "Nb", "Nb", "Nb", "O", "O", "O", "O", "O", "Zn", "Zn", "Zn", "O", "O", "O", "O", "O", "Zn", "Zn", "Zn", "Zn", "Zn", "O", "O", "O", "O", "O", "Zn", "Zn", "Zn", "Zn", "Zn", "O", "O", "O", "O", "O", "Zn", "Zn", "Zn", "Zn", "Zn", "O", "O", "O", "O", "O", "Zn", "Zn", "Zn", "Zn", "Zn", "O", "O", "O", "O", "O", "Zn", "Zn", "Zn", "Zn", "Zn", "O", "O", "O", "O", "O", "Zn", "Zn", "Zn", "Zn", "Zn", "Zn", "O", "O", "Zn", "O", "Zn", "Zn", "O", "Zn", "O", "O", "O", "O", "O", "O", "O", "Nb", "Nb", "Nb", "Nb", "Nb", "Ir", "Ir", "Ir", "Ir", "Nb", "Nb", "Nb", "Nb", "Ir", "Ir", "Ir", "Ir", "Nb", "Nb", "Nb", "Nb", "Ir", "Ir", "Ir", "Ir"], "cartesian_positions_angstrom": [[-6.551, -2.076, -15.561], [-2.631, 0.692, -15.565], [-6.531, 0.725, -15.307], [-2.659, 3.505, -15.436], [-0.621, 2.058, -14.188], [-0.648, 4.991, -14.16], [-4.438, 2.103, -14.041], [-4.613, -0.76, -13.807], [-6.802, -2.174, -12.916], [-7.167, 0.752, -12.662], [-2.615, 0.739, -12.597], [-2.033, 3.497, -12.561], [-4.754, -1.058, -11.267], [-4.241, 0.696, -10.978], [-0.501, 3.491, -11.117], [-6.535, -1.636, -10.978], [-1.67, 0.847, -10.75], [-3.175, 3.549, -10.72], [-0.037, 1.845, -10.111], [-1.398, 4.699, -9.915], [-3.208, 1.797, -9.789], [-0.014, 1.871, -8.196], [-4.836, -0.954, -8.313], [-1.604, 4.673, -8.056], [-6.494, 1.865, -8.114], [-3.226, 1.86, -7.94], [-6.392, 0.019, -7.642], [-4.958, 2.862, -7.561], [-8.01, 2.809, -7.474], [-3.332, -0.089, -7.475], [-1.564, 2.793, -7.406], [-6.47, -0.014, -5.596], [-3.247, -0.013, -5.513], [-4.862, 2.812, -5.543], [0.0, 0.01, -5.506], [-1.604, 2.805, -5.47], [0.04, 1.878, -4.9], [-4.88, -0.944, -4.907], [-6.466, 1.845, -4.937], [-1.618, 4.692, -4.897], [-3.258, 1.871, -4.922], [0.0, 1.87, -2.929], [-4.858, -0.935, -2.929], [-6.478, 1.87, -2.929], [-1.619, 4.675, -2.929], [-3.239, 1.87, -2.929], [-6.478, 0.0, -2.296], [-3.239, 0.0, -2.296], [-4.858, 2.805, -2.296], [0.0, 0.0, -2.296], [-1.619, 2.805, -2.296], [-6.478, 0.0, -0.316], [-3.239, 0.0, -0.316], [-4.858, 2.805, -0.316], [0.0, 0.0, -0.316], [-1.619, 2.805, -0.316], [0.0, 1.87, 0.316], [-4.858, -0.935, 0.316], [-6.478, 1.87, 0.316], [-1.619, 4.675, 0.316], [-3.239, 1.87, 0.316], [0.0, 1.87, 2.296], [-4.858, -0.935, 2.296], [-6.478, 1.87, 2.296], [-1.619, 4.675, 2.296], [-3.239, 1.87, 2.296], [-6.478, 0.0, 2.929], [-3.239, 0.0, 2.929], [-4.858, 2.805, 2.929], [0.0, 0.0, 2.929], [-1.619, 2.805, 2.929], [-6.476, -0.016, 4.922], [-3.202, 0.013, 4.917], [-4.86, 2.79, 4.923], [-0.036, 0.013, 4.916], [-1.619, 2.836, 4.973], [0.002, 1.864, 5.518], [-4.821, -0.93, 5.458], [-6.514, 1.874, 5.458], [-1.618, 4.704, 5.602], [-3.239, 1.865, 5.517], [-1.615, 2.821, 7.964], [0.011, 1.873, 7.565], [-3.241, 1.874, 7.565], [-4.912, 2.793, 7.954], [-4.754, -0.932, 7.436], [-6.417, -0.012, 7.957], [0.034, 0.048, 8.257], [-6.573, 1.873, 7.436], [-3.259, 0.047, 8.249], [-1.613, 4.718, 7.681], [-5.668, -2.528, 9.767], [-5.656, 0.273, 9.768], [-0.1, 0.09, 10.358], [-3.112, 0.091, 10.358], [-3.126, 3.196, 10.514], [-8.18, 0.386, 10.519], [-6.564, 1.644, 10.869], [-4.749, -1.16, 10.852], [-1.601, 4.437, 11.136], [-7.926, -1.168, 11.837], [-3.396, 1.643, 11.814], [-5.621, 3.013, 12.956], [-5.641, 0.204, 12.953], [-1.63, 2.962, 13.262], [-1.627, 0.192, 13.224], [-7.581, 1.618, 14.313], [-3.724, -1.197, 14.411], [-7.638, -1.192, 14.564], [-3.698, 1.606, 14.619], [-5.666, 0.204, 15.914], [-1.611, 3.044, 15.943], [-5.673, 3.008, 15.909], [-1.612, 0.17, 15.94], [-7.7, 1.598, 17.301], [-3.625, -1.197, 17.364], [-7.746, -1.207, 17.245], [-3.578, 1.613, 17.326], [-5.681, 0.211, 18.73], [-1.554, 3.045, 18.755], [-5.726, 2.996, 18.728], [-1.548, 0.189, 18.751]]}}], "notes_on_the_results": {"notes": ["in cell 2 one or more of the contact's atoms have at least four O neighbours, as in their oxide, which the mixed layer's thickness can miss; the barrier is that of this reacted interface", "in cells 1, 2, 3 and 4 the two interfaces together hold much more O than the semiconductor's formula gives, as the search could add and remove atoms; a real contact with less O to draw on could have another barrier", "at electron barriers under 0.37 eV the Fermi level is inside r²SCAN's own conduction band, whose electrons may hold the barrier up", "in 1 of its 4 cells the two crystals have mixed, so the interface isn't abrupt: the barrier there is that of the mixed layer found, and not of the contact's own crystal and face, and the interface energy includes the heat of that reaction, as far as this thin cell and short search let it go", "the search could add or remove atoms at the chemical potentials given, as if from a reservoir, and the interface energy includes what that gained; had the two crystals been their only source, with pure elements left over, the same cells would give 1.14 J/m², or less if those elements reacted in turn"]}, "run_times": ["structure search with the learned potential PET-MAD, 7 runs (79 to 177 atoms): 493 to 987 s each on 16 vCPUs (AMD EPYC, Intel Xeon).", "r²SCAN relaxation in our DFT code, 4 runs (79 to 177 atoms): 214 to 665 s each on 16 vCPUs (Intel Xeon).", "r²SCAN single point in our DFT code (176 atoms): 1,350 s on 16 vCPUs (Intel Xeon).", "r²SCAN single point in our DFT code, 3 runs (79 to 177 atoms): 149 to 356 s each on 16 vCPUs (AMD EPYC, Intel Xeon)."]}